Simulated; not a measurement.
{"formula": "SrLaSn2", "space_group": "Pmc2_1", "property": "orbital make-up of the electronic states", "method": {"name": "r²SCAN, with Löwdin's projections of the states", "program": "our DFT code", "known_error": "In our tests on 61 crystals, our DFT code and VASP agreed within 0.05 eV on a centre and 1 point on a share nine times in ten, but another choice of orbitals often changes a share by 10 to 60% of itself, and typically moves a centre by 0.1 eV, or by 0.3 for an early metal's d and 0.7 for a metal's p."}, "notes": ["Our DFT code projects the states on free atoms' orbitals, made orthogonal by Löwdin's method, and our own script averages over energy, so counts and shares are approximate.", "A shell's centre is the mean energy of the middle 80% of its filled states, over all its element's atoms, and its marks are the means around their 10% and 90% points. Its count includes its share of the bonds, so a formally empty shell has one too.", "Energies are from the Fermi level, and states are counted down to −12 eV, or −17 for La 5d, Sn 5s and Sn 5p. A shell may have gaps between its marks, so its centre is a mean and needn't be a level. Weight in a distant band can pull a mark far out, and the centre too.", "Densities of states are of both spins, and are converged to about 5%, except beside narrow peaks and in dips. Those at the Fermi level are averaged over about 0.1 eV, so beside a steep edge they take in its tail.", "The rest of the states lies in shells that aren't named, such as most elements' outer s, or in no orbital, as between the atoms. Most metals' empty p shells aren't projected on, so their neighbours' counts and shares take in part of that weight.", "The empty d shell of Sr is projected on for the shares, and not for the counts.", "The d shells of Sr and La are wide enough to take in part of the neighbours' states, so their weight in the filled states and at the Fermi level can be too high.", "The f shell of La is empty in the free atom, so its count is mixed in from other states, and its weight in the filled states and at the Fermi level depends much on the projection.", "These states are calculated without spin–orbit coupling, which would split Sn 5p."], "caution": "The crystal's structure or ground state is in some doubt; see the notes after the results.", "values": {"filled_shells": {"La 5d": {"electrons_per_atom": 2.2, "centre_eV": -1.68, "lower_mark_eV": -5.7, "upper_mark_eV": -0.2}, "La 4f": {"electrons_per_atom": 0.1, "centre_eV": -1.39, "lower_mark_eV": -4.2, "upper_mark_eV": -0.2}, "Sn 5s": {"electrons_per_atom": 1.5, "centre_eV": -7.37, "lower_mark_eV": -9.0, "upper_mark_eV": -4.8}, "Sn 5p": {"electrons_per_atom": 3.1, "centre_eV": -2.13, "lower_mark_eV": -4.7, "upper_mark_eV": -0.9}}, "states_at_the_fermi_level_per_eV_per_atom": 0.62, "mean_states_per_eV_per_atom_in_ranges_from_the_fermi_level": {"−1.5 to 0 eV": 0.52, "−0.3 to 0 eV": 0.51, "0 to 0.3 eV": 0.72, "0 to 1.5 eV": 0.86}, "shares_at_the_fermi_level_percent": {"La 5d": 41, "Sn 5p": 24, "Sr 4d": 24, "La 4f": 3, "Sn 5s": 2, "the rest": 6}, "states_at_the_fermi_level_per_eV_per_atom_of_its_element": {"Sr 4d": 0.59, "La 5d": 1.02, "La 4f": 0.074, "Sn 5s": 0.024, "Sn 5p": 0.29}}, "structure": {"cell": {"a": 4.456, "b": 6.507, "c": 9.156}, "sites": [["Sr", "2a", 0, 0.1281, 0], ["La", "2b", 0.5, 0.3615, 0.3657], ["Sn", "2a", 0, 0.4033, 0.6433], ["Sn", "2b", 0.5, 0.122, 0.7191]], "relaxed_in": "r²SCAN", "starting_structure": "a calculated one from the Alexandria database"}, "ground_state": {"method": "r²SCAN", "program": "our DFT code", "energy_above_hull_meV_per_atom": 43, "magnetic_order": "ferromagnetic"}, "notes_on_the_results": {"notes": ["Within 1.5 eV of the Fermi level the density of states, per eV and atom and averaged over about 0.1 eV, is highest (2.99) at the upper end of that range. Within 1.5 eV of the Fermi level it is lowest (0.34) at −0.70 eV.", "The remaining notes are on the crystal's structure and ground state.", "DFT often gives a metal weak moments that the real one lacks, so this one's may not be real."]}, "run_times": {"this_property": ["Our DFT code, r²SCAN single point with density of states, 4 runs (8 atoms, 1,050-point k-mesh for the density of states, spin-polarised): from 1.9 min (192 k-points) to 3.4 min (576 k-points) on 16 vCPUs (AMD EPYC), summing to 11 min.", "Of these, the runs added for the analysis of the shells (methods run: r²SCAN) used 85 vCPU-minutes.", "Of these, the runs added for the analysis of the Fermi level (methods run: r²SCAN) used 84 vCPU-minutes.", "A calculation may also rest on runs that weren't added for it."]}}